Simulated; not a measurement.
{"material": "amorphous Ge₂₉Se₇₁", "family": "infrared chalcogenide glasses", "design": {"base": "Se", "second": "Ge", "second_percent": 29, "third": null, "third_percent": 0, "fourth": null, "fourth_percent": 0}, "nominal_atomic_percent": {"Ge": 29.0, "Se": 71.0}, "method": "A learned potential (a NEP) cooled 6 melts of about 100 atoms (starting temperature 1200 K) at 0.7 K/ps, under 0.3 GPa, and another, PET-MAD, annealed them. r²SCAN+rVV10 then relaxed each glass's atoms and volume at 0 K. The melts were cooled under a load, which was chosen to bring six trial glasses near their measured densities. So fast a quench leaves more disorder than a real glass has, and the composition may really crystallise or unmix. VASP then calculated the cells in r²SCAN+rVV10 at one k-point, without spin. A learned potential proposes how the ions follow a strain or a field, and directions in which it slides are pinned. That can leave one cell's modulus a fifth too high. The moduli are Voigt's averages, an upper bound. Neighbours are counted within 0.4 Å of the sum of their covalent radii but not across four-membered rings, and their means are over the atoms. The mean bond length averages each kind of bond's median. The formation energy is from the elements' crystals and molecules, with no correction. The electrons' responses are plain r²SCAN's. The spectrum is of independent electrons on a finer mesh, with the empty bands raised by HSE06's shift. Tauc's line is fitted where α is 100,000 to 400,000 per cm. The index is at 1550 nm, from that spectrum alone. The index leaves out the defects' absorption, below the Tauc gap or under 0.25 eV in r²SCAN. A nearly gapless cell's index can be a fifth from the others'.", "check_against_measurements": {"summary": "Against measurements on chalcogenide films and glasses, this method's mean error, and its root-mean-square error in a change, were: density 3% low and 4% (32 cases, and 1 with no value); Young's modulus 14% low and 20% (32 cases); index 7% high and 11% (18 cases); dielectric constant κ 4% high and 24% (8 cases, and 2 with no value); Tauc gap 22% low and 29% (27 cases). Over amorphous materials of all sorts, they were 1% high and 2% for 50 bond lengths, and 1% high and 13% for 53 coordination numbers. Between like materials the Tauc gap did no better than predicting no change. There were too few cases to judge dielectric constant κ. No formation energy or thermal conductivity was compared.", "properties": {"density": {"bar": "met", "least_change_taken_as_resolved": "10%"}, "Young's modulus": {"bar": "missed, with an error in a change of 20%, against a bar of 13% and 44% for predicting no change", "least_change_taken_as_resolved": "22%"}, "refractive index": {"bar": "missed, with an error in a change of 11%, against a bar of 3.5% and 22% for predicting no change", "least_change_taken_as_resolved": "13%"}, "mean bond length": {"bar": "missed, with an error in a change of 2.7% among films, against a bar of 2% and 22% for predicting no change", "least_change_taken_as_resolved": "4%"}, "mean coordination number": {"bar": "missed, with an error in a change of 13% (15% among films), against a bar of 10% and 69% for predicting no change", "least_change_taken_as_resolved": "17%"}}, "failed": {"Tauc gap, between like materials": "an error in a change of 29%, against a bar of 9% and 24% for predicting no change"}}, "remarks": ["Tauc's line is fitted to the cells' mean r²SCAN spectrum of independent electrons, raised by that much, where α is 100,000 to 400,000 cm⁻¹."], "density_g_per_cm3": {"mean": 4.091, "standard_error": 0.033, "cells": 6}, "youngs_modulus_gpa": {"mean": 13.692, "standard_error": 0.582, "cells": 6}, "refractive_index": {"mean": 2.397, "standard_error": 0.015, "cells": 4}, "static_dielectric_constant": {"mean": 7.41, "standard_error": 0.155, "cells": 4}, "tauc_gap_ev": {"mean": 1.691, "standard_error": 0.103, "cells": 4}, "mean_coordination": {"mean": 2.583, "standard_error": 0.003, "cells": 6}, "mean_bond_length_angstrom": {"mean": 2.377, "standard_error": 0.001, "cells": 6}, "formation_energy_ev_per_atom": {"mean": -0.179, "standard_error": 0.002, "cells": 6}, "neighbours": {"Ge": {"Ge": {"number": 0.023, "median_distance_angstrom": 2.488}, "Se": {"number": 3.96, "median_distance_angstrom": 2.38}}, "Se": {"Ge": {"number": 1.617, "median_distance_angstrom": 2.38}, "Se": {"number": 0.394, "median_distance_angstrom": 2.35}}}, "spectrum": {"note": "Near and below the gap it includes the defect states that so fast a quench leaves.", "photon_energy_ev": [0.7, 1.2, 1.7, 2.2, 2.7, 3.2, 3.7, 4.2, 4.7], "epsilon_2": [0.0, 0.0, 0.025, 0.444, 2.205, 4.454, 5.289, 4.755, 4.899]}, "notes_on_the_results": {"remarks": ["HSE06's highest filled and lowest empty levels at Γ, which may be a defect's, lie 1.89, 2.11, 1.54, 1.89 eV apart in the cells. It puts the six levels on each side of the gap 0.63 eV further apart, on average, than r²SCAN does.", "The cells' own indices are 2.388, 2.360, 2.411, 2.429, and those cells' mean density is 4.116 g/cm³."]}, "run_times": ["melt and quench on a learned NEP in LAMMPS, and an anneal on PET-MAD-S 1.6, 6 runs (100 atoms): 1,033 to 1,195 s each on 4 vCPUs (AMD EPYC).", "r²SCAN+rVV10 relaxation in VASP, 6 runs (100 atoms): 370 to 1,486 s each on 16 vCPUs (AMD EPYC, Intel Xeon).", "r²SCAN response to a field in VASP, 4 runs (100 atoms): 935 to 3,420 s each on 16 vCPUs (AMD EPYC, Intel Xeon).", "r²SCAN+rVV10 force constants in VASP, 4 runs (100 atoms): 425 to 513 s each on 16 vCPUs (AMD EPYC, Intel Xeon).", "r²SCAN+rVV10 elastic constants in VASP, 6 runs (100 atoms): 825 to 1,074 s each on 16 vCPUs (AMD EPYC, Intel Xeon).", "HSE06 levels in VASP, 4 runs (100 atoms): 151 to 190 s each on 16 vCPUs (Intel Xeon).", "r²SCAN optical spectrum in VASP, 4 runs (100 atoms): 423 to 475 s each on 16 vCPUs (Intel Xeon)."]}